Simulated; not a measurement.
{"formula": "LiPuI4", "space_group": "P2/m", "property": "effective masses", "method": {"name": "r²SCAN+rVV10 without spin–orbit coupling or phonons, as the bare bands' conductivity masses, averaged over each edge's carriers at 300 K", "program": "The DFT code and BoltzTraP2 26.3.1"}, "notes": ["The layers lie in the bc plane.", "A carrier's mass is the harmonic mean over directions.", "The distance to the next band is the least at one k-point, among the states within 0.1 eV of the edge.", "The moments are held in their order, which a real crystal may have lost at 300 K. Another order, even of nearly the same energy, can halve or double a heavy mass.", "Values are capped at 50 mₑ. A heavier mass is only rough, and the interpolation's noise can make it far too light.", "In reality an actinide's 5f bands are much changed by spin–orbit coupling and by correlation, which are left out, so the figures for any edge that is made of them are only a rough guide.", "The remaining notes are on the crystal's structure and ground state.", "A partly filled 5f shell has several states in r²SCAN, and a calculation can end in one that is up to 0.1 eV per atom above the lowest, with another gap and another ranking of the magnetic orders.", "r²SCAN puts the filled 5f levels of plutonium too high and the empty ones too low, so the real gap may be much wider than r²SCAN's, as it was by 1.5 to 2 eV in our tests of three dioxides.", "With spin–orbit coupling a gap in r²SCAN+rVV10 is usually too narrow, so it needn't be nearer the real one than the gap without.", "r²SCAN+rVV10 can choose the wrong magnetic order, or give one to a crystal that really has none."], "caution": "Some of these results are doubtful; see the notes after them.", "structure": {"cell": {"a": 6.9, "b": 4.446, "c": 7.437, "beta": 91.21}, "sites": [["Li", "1a", 0, 0, 0], ["Pu", "1f", 0, 0.5, 0.5], ["I", "2m", 0.2609, 0, 0.673], ["I", "2n", 0.2432, 0.5, 0.1628]], "relaxed_in": "r²SCAN+rVV10", "starting_structure": "a calculated one from the Alexandria database"}, "values": {"electron_mass_mₑ": "over 50", "electron_masses_by_direction_mₑ": {"along b": 44, "at 7° from the normal to the bc plane": "over 50", "at 7° from c": "over 50"}, "electron_mass_within_layers_mₑ": "over 50", "electron_density_of_states_mass_mₑ": 21, "effective_density_of_conduction_states_at_300_K_per_cm3": 2.4e+21, "distance_to_the_next_conduction_band_of_its_spin_eV": 0.16, "hole_mass_mₑ": "over 50", "hole_masses_by_direction_mₑ": {"along c": "over 50", "normal to the bc plane": "over 50", "along b": "over 50"}, "hole_mass_within_layers_mₑ": "over 50", "hole_density_of_states_mass_mₑ": 26, "effective_density_of_valence_states_at_300_K_per_cm3": 3.3e+21, "distance_to_the_next_valence_band_of_its_spin_eV": 0.04}, "ground_state": {"method": "r²SCAN+rVV10", "program": "dft", "energy_above_hull_meV_per_atom": 20, "magnetic_order": "antiferromagnetic"}, "notes_on_the_results": {"notes": ["Electrons: 43.5 mₑ along b, 88 at 7° from the normal to the bc plane and 460 at 7° from c, with a harmonic mean of 82. Within the layers the mass runs from 43.5 mₑ along b to 440 along c, with a harmonic mean of 79, or 46.5 with the heavier counted as 50. Their density-of-states mass, with all bands and valleys, is 21.1 mₑ. At the edge's own wavevector, the next band of its spin lies 0.23 eV higher. Among the states within 0.1 eV of the edge, that vertical distance falls to about 0.16 eV.", "Holes: 160 mₑ along c, 400 normal to the bc plane and 400 along b, with a harmonic mean of 270. Within the layers the mass runs from 160 mₑ along c to 400 along b, with a harmonic mean of 230. Their density-of-states mass, with all bands and valleys, is 25.9 mₑ. At the edge's own wavevector, the next band of its spin lies 0.09 eV lower. Among the states within 0.1 eV of the edge, that vertical distance falls to about 0.04 eV.", "HSE06 puts a band edge in another valley, so the masses may differ from these.", "The gap of these bands, 1.00 eV, is well under HSE06's, 2.72, so their edges may be other states than the real ones, or have other shapes.", "The magnetic cell is twice as large as the crystal's primitive cell. That folds the bands, so the next band can be the same one, brought from another wavevector.", "The remaining notes are on the crystal's structure and ground state.", "The ground state's moments on plutonium are the spins alone, without the orbital moments that spin–orbit coupling brings. The real moments on plutonium, and their order, may be quite different, or they may vanish."], "on_the_method": {"known_error": "We have no test on magnets or on bands as narrow as its electrons' and holes', whose masses depend strongly on the functional, and whose real carriers often hop as small polarons."}}, "run_times": {"this_property": ["r²SCAN+rVV10 single point with band energies, 5 runs (12 atoms, 90 k-points, spin-polarised): from 61 s (bands at 2 k-points) to 3.0 min (bands at 320 k-points) on 16 vCPUs (Intel Xeon), summing to 10 min.", "BoltzTraP2, band interpolation and Boltzmann transport (12 atoms, 12 bands, 100 irreducible k-points): 4 s on 4 vCPUs (Intel Xeon).", "Together these used 2.7 vCPU-hours."]}}